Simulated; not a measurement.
{"formula": "KBeInF4", "space_group": "P2_1/m", "property": "orbital make-up of the electronic states", "method": {"name": "r²SCAN+rVV10, with Löwdin's projections of the states", "program": "our DFT code", "known_error": "In our tests on 61 crystals, our DFT code and VASP agreed within 0.05 eV on a centre and 1 point on a share nine times in ten, but another choice of orbitals often changes a share by 10 to 60% of itself, and typically moves a centre by 0.1 eV, or by 0.3 for an early metal's d and 0.7 for a metal's p."}, "notes": ["Our DFT code projects the states on free atoms' orbitals, made orthogonal by Löwdin's method, and our own script averages over energy, so counts and shares are approximate.", "A shell's centre is the mean energy of the middle 80% of its filled states, over all its element's atoms, and its marks are the means around their 10% and 90% points. Its count includes its share of the bonds, so a formally empty shell has one too.", "What a shell has below the lowest energy that is counted, as in the 2s bands of N, O and F, is left out, so its count can be short.", "Energies are from the valence-band top, and states are counted down to −12 eV, or −17 for K 3p and In 5s. A shell may have gaps between its marks, so its centre is a mean and needn't be a level. Weight in a distant band can pull a mark far out, and the centre too.", "The shares of the highest filled and the lowest empty state are means over any states that are degenerate with them. Those within 0.3 eV can differ, since a flatter band nearby can outweigh that state.", "The rest of the states lies in shells that aren't named, such as most elements' outer s, or in no orbital, as between the atoms. Most metals' empty p shells aren't projected on, so their neighbours' counts and shares take in part of that weight.", "These states are calculated without spin–orbit coupling, which would split In 5p.", "The remaining notes are on the crystal's structure and ground state.", "The gap of a halide in r²SCAN+rVV10 is typically 25 to 35% too narrow, by our tests."], "caution": "The crystal's structure or ground state is in some doubt; see the notes after the results.", "values": {"filled_shells": {"K 3p": {"electrons_per_atom": 6.0, "centre_eV": -13.65, "lower_mark_eV": -13.8, "upper_mark_eV": -13.5}, "In 5s": {"electrons_per_atom": 1.5, "centre_eV": -3.33, "lower_mark_eV": -7.7, "upper_mark_eV": -0.6}, "In 5p": {"electrons_per_atom": 0.8, "centre_eV": -4.27, "lower_mark_eV": -7.4, "upper_mark_eV": -1.0}, "F 2p": {"electrons_per_atom": 5.6, "centre_eV": -5.85, "lower_mark_eV": -7.5, "upper_mark_eV": -4.7}}, "shares_within_0.3_eV_of_the_valence_band_top_percent": {"In 5s": 70, "In 5p": 16, "F 2p": 10, "the rest": 3}, "shares_within_0.3_eV_of_the_conduction_band_bottom_percent": {"In 5p": 84, "F 2p": 7, "In 5s": 3, "the rest": 7}, "shares_of_the_highest_filled_state_percent": {"In 5s": 72, "In 5p": 15, "F 2p": 10, "the rest": 3}, "shares_of_the_lowest_empty_state_percent": {"In 5p": 86, "F 2p": 7, "the rest": 7}}, "structure": {"cell": {"a": 4.698, "b": 5.53, "c": 8.247, "beta": 97.66}, "sites": [["K", "2e", 0.1567, 0.25, 0.1084], ["Be", "2e", 0.4628, 0.25, 0.78], ["In", "2e", 0.8364, 0.25, 0.5058], ["F", "2e", 0.1368, 0.25, 0.7855], ["F", "2e", 0.6289, 0.25, 0.952], ["F", "4f", 0.4458, 0.5304, 0.3244]], "relaxed_in": "r²SCAN+rVV10", "starting_structure": "a calculated one from the Alexandria database"}, "ground_state": {"method": "r²SCAN+rVV10", "program": "our DFT code", "energy_above_hull_meV_per_atom": 49, "magnetic_order": "none"}, "notes_on_the_results": {"notes": ["The highest energy at which K 3p holds most of the states is −13.50 eV, and the next band begins 5.35 eV above that.", "The remaining notes are on the crystal's structure and ground state.", "The crystal's relaxation moved far from the starting structure.", "The crystal's strongest bonds, judged by their lengths, formed layers before its relaxation, and now form a three-dimensional network."]}, "run_times": {"this_property": ["Our DFT code, r²SCAN+rVV10 single point with density of states (14 atoms, 90 k-points, 840-point k-mesh for the density of states): 47 s on 16 vCPUs (Intel Xeon)."]}}